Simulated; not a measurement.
{"property": "core-level binding energies and their shifts (XPS)", "surface": "bare Si(100), with buckled dimers (p(2×2))", "species": "CF3COOH (trifluoroacetic acid), after a reaction on the surface. It is split into C2F3O2 (bonded to the surface's Si) and H (bonded to the surface's Si). Within the adsorbate 1 O–H bond opened.", "structure_from": "r²SCAN+rVV10 in our DFT code relaxed it, after a search with a learned potential. That search was for the whole adsorbate and met this product on the way, so other products may lie lower, and the barrier to it wasn't calculated. In that functional it lies at -2.97 eV from the clean slab and the free adsorbate.", "series": ["Core levels of the products of the adsorption of the carboxylic acids, RCOOH, on bare Si(100), with buckled dimers (p(2×2)), changing the group R", "Core levels of the products of the adsorption of CF3COOH on Si(100), changing how the surface is ended"], "slab": "The slab was cut from the bulk crystal, with 7 atomic layers and an H-capped back. The lowest 2 layers and their H are held. Here its cell has 56 Si, 17 H, 2 O, 2 C and 3 F in all, on 1.18 nm², which makes 0.85 of the added species per nm². The p(2×2) buckling stands in for the real face's closely related c(4×2).", "definition": "A binding energy is the energy that takes one electron out of that atom's core shell, with the other electrons relaxed and the nuclei held, as in the main line of an X-ray photoelectron spectrum (XPS). It counts from the clean face's vacuum level, with the substrate's own lines held where they are on the clean face, as spectra are aligned in practice. A measured spectrum counts from the sample's Fermi level, and so lies several eV lower, so it's the distances between the lines here, the substrate's included, that compare with one. A shift is this line less the other, so that a positive one is a higher binding energy. Its initial-state part is the change in the depth of the shell's Kohn–Sham level without a hole, and its final-state part is the rest, which is negative where the hole is better screened. Satellites, multiplets and vibrations are left out.", "method": "Plane-wave PAW DFT in VASP 6.6.1, in r²SCAN, HSE06 and PBEsol, all on that one structure, with a cutoff of 450 eV, real-space projectors, Gaussian smearing of 0.05 eV, a shifted 2×2 mesh, and the Coulomb kernel cut off across the vacuum. The PAW files are Si_GW, H, O, C and F. Each energy is the difference of two self-consistent total energies, with and without the hole (ΔSCF). The hole is spherical and has no spin, and the rest of the core is frozen. The runs have no spin. The electron leaves the slab. Our own classical correction turns the thin slab, with a hole in every cell, into a thick solid with one hole. It treats the hole as a charge in a layered dielectric (after Komsa and Pasquarello, Phys. Rev. Lett. 110, 095505, 2013), whose permittivity is the slab's own answer to a field in r²SCAN. With a hole the bands' fillings are held, with few or no empty bands, so VASP's warnings of too few bands and of their order are expected. The energy is minimised until a step gains under 3 meV, or for at most 16 steps (twice, if those still gain over 30), in PBEsol from the ground state's orbitals, and then in each other functional from the last one's. That aims at the state which grows out of the ground state, though where the hole pulls an empty level down, electrons can drift into it. HSE06 took one point of that mesh, plus r²SCAN's change from there to the whole mesh. Charges are Bader's, from critic2, and count the hole's own. They're only a rough guide to a shift, since a hole makes its atom's basin swell, and the border between two atoms of one element moves easily. So a species' gain of Bader electrons overstates what the hole draws from the slab, most of all where its atom is bonded to the surface. A bond here is a distance within about 0.4 Å of the sum of two covalent radii.", "scale": "The calculation gives only differences, so each functional is made to match one measured line of each element, which no shift depends on: O 1s at 539.9 eV in H2O gas (as given by Ozaki et al., 2016); C 1s at 290.84 eV in CH4 gas (as given by Wang and Chong, 2025); F 1s at 694.31 eV in HF gas (as given by Beach, 1985); Si 2p3/2 at 107.1 eV in SiH4 gas (our estimate from the 107.3 eV that Ozaki et al., 2016 give for Si 2p, which we take for the doublet's centre).", "known_errors": "Our lab check was on bare and ended faces of Si, Ge, diamond and SiC, small organic molecules on Si and Ge, and bare III–V faces. r²SCAN missed 31 measured shifts between two lines of one element in one sample by 0.12 eV on average, or 25% of their mean size (HSE06 by 0.12 eV and PBEsol by 0.14 eV), and by 0.6 at most, and had the right sign in 24 of the 25 of 0.2 eV or more. It missed 6 distances between lines of unlike elements by 0.17 eV on average, or 0.06% (HSE06 by 0.16 eV and PBEsol by 0.24 eV), and by 0.3 at most. In a change of those from one species or surface to another it missed by 0.23 eV, or 25% of the changes' mean size. That met our own marks. On the molecules by which we chose the PAW files, r²SCAN's shifts differed on average from those of all-electron PySCF, whose whole core relaxes, by 0.03 eV for O (2%; 8 molecules; 0.05 eV in the final-state part alone), 0.05 eV for C (1%; 10 molecules; 0.03 eV in the final-state part alone), 0.03 eV for F (3%; 8 molecules; 0.01 eV in the final-state part alone) and 0.18 eV for Si (7%; 6 molecules; 0.11 eV in the final-state part alone). In tests on a few insulators and semiconductors, a line moved by 0.03 eV on average and 0.16 at most with the holes twice as far apart, at the same coverage (21 holes, in PBEsol); by 0.03 eV on average and 0.10 at most with a thicker slab (9 holes, in PBEsol); by 0.01 eV on average and 0.08 at most with a finer k-mesh (15 holes, in PBEsol); by 0.03 eV on average and 0.13 at most with a cutoff of 600 eV and exact projectors (9 holes, in r²SCAN). No shift of a surface species from a free molecule was checked against measurements, and such a one also has the error of the face's vacuum level. The lines are for this coverage, and include the field of the species in the other cells. In three PBEsol tests outside metals, a quarter of the coverage moved a line by 0.14 to 0.37 eV, or 14 to 27% of the species' change to the vacuum level. A line also depends on its structure: bonds 0.02 Å shorter moved one molecule's Hf 4f by 0.22 eV.", "substrate": {"about": "Its own lines are of a hole on one atom near the clean slab's middle, which is only 4 Å under its outermost atoms, moved by their initial-state shifts to the mean of that element's atoms there.", "binding_energy_eV": {"Si 2p3/2": {"r²SCAN": 104.24, "HSE06": 104.29, "PBEsol": 104.34}}, "standard_deviation_of_those_atoms'_levels_in_r²SCAN_eV": {"Si": 0.17}, "electronic_permittivity_in_the_slab's_middle_in_r²SCAN": 12.7, "change_of_the_vacuum_level_from_the_clean_face's_in_r²SCAN_eV": 0.4}, "lines": [{"line": "O 1s", "atom": "O1", "which_is": "O in C2F3O2, bonded to C, and to Si of the surface", "atoms_like_it_with_itself": 2, "bond_lengths_ang": {"C": [1.43], "surface Si": [1.73]}, "height_over_the_clean_face's_outermost_heavy_atom_ang": 1.1, "binding_energy_eV": {"r²SCAN": 536.29, "HSE06": 536.23, "PBEsol": 536.35}, "shifts": [{"from": "free CF3COOH's O bonded to C", "eV": {"HSE06": -3.26, "PBEsol": -3.13}, "initial-state_part_in_r²SCAN_eV": -0.04, "final-state_part_in_r²SCAN_eV": -3.13}], "in_r²SCAN": {"bader_charge_without_and_with_the_hole_e": [-1.3, -0.79], "species'_gain_of_bader_electrons_with_the_hole": 0.37, "range_of_the_like_atoms'_initial-state_shifts_from_this_one_eV": [0.0, 0.18], "correction_for_the_hole's_images_already_included_eV": 2.5}}, {"line": "C 1s", "atom": "C2", "which_is": "C in C2F3O2, bonded to 2 O and C, and to Si of the surface", "atoms_like_it_with_itself": 1, "bond_lengths_ang": {"O": [1.41, 1.43], "C": [1.52], "surface Si": [2.02]}, "height_over_the_clean_face's_outermost_heavy_atom_ang": 1.2, "binding_energy_eV": {"r²SCAN": 292.09, "HSE06": 292.18, "PBEsol": 292.06}, "shifts": [{"from": "free CF3COOH's C bonded to 2 O and C", "eV": {"r²SCAN": -4.31, "HSE06": -4.47, "PBEsol": -4.18}, "initial-state_part_in_r²SCAN_eV": -0.78, "final-state_part_in_r²SCAN_eV": -3.53}], "in_r²SCAN": {"bader_charge_without_and_with_the_hole_e": [0.6, -0.17], "species'_gain_of_bader_electrons_with_the_hole": 0.44, "correction_for_the_hole's_images_already_included_eV": 2.54}}, {"line": "F 1s", "atom": "F3", "which_is": "F in C2F3O2, bonded to C", "atoms_like_it_with_itself": 3, "bond_lengths_ang": {"C": [1.34]}, "height_over_the_clean_face's_outermost_heavy_atom_ang": 2.5, "binding_energy_eV": {"r²SCAN": 692.52, "HSE06": 692.48, "PBEsol": 692.43}, "shifts": [{"from": "free CF3COOH's F bonded to C", "eV": {"r²SCAN": -2.06, "HSE06": -2.14, "PBEsol": -2.1}, "initial-state_part_in_r²SCAN_eV": -0.49, "final-state_part_in_r²SCAN_eV": -1.57}], "in_r²SCAN": {"bader_charge_without_and_with_the_hole_e": [-0.67, 0.07], "species'_gain_of_bader_electrons_with_the_hole": 0.21, "range_of_the_like_atoms'_initial-state_shifts_from_this_one_eV": [-0.09, 0.02], "correction_for_the_hole's_images_already_included_eV": 2.99}}, {"line": "C 1s", "atom": "C4", "which_is": "C in C2F3O2, bonded to 3 F and C", "atoms_like_it_with_itself": 1, "bond_lengths_ang": {"F": [1.33, 1.34, 1.35], "C": [1.52]}, "height_over_the_clean_face's_outermost_heavy_atom_ang": 2.4, "doubt": "Its energy was slow to settle, probably as electrons drifted into a level that the hole pulls down. So every functional's value may include some or all of that transfer, and a measured line may be split, or lie higher. ", "binding_energy_eV": {"r²SCAN": 296.56, "HSE06": 296.75, "PBEsol": 296.34}, "shifts": [{"from": "free CF3COOH's C bonded to 3 F and C", "eV": {"r²SCAN": -2.57, "HSE06": -2.63, "PBEsol": -2.58}, "initial-state_part_in_r²SCAN_eV": -0.67, "final-state_part_in_r²SCAN_eV": -1.9}], "in_r²SCAN": {"bader_charge_without_and_with_the_hole_e": [1.86, 0.88], "species'_gain_of_bader_electrons_with_the_hole": 0.3, "correction_for_the_hole's_images_already_included_eV": 2.9}}, {"line": "Si 2p3/2", "atom": "Si5", "which_is": "surface Si bonded to 3 Si, and to O of the species", "atoms_like_it_with_itself": 1, "bond_lengths_ang": {"Si": [2.32, 2.33, 2.42], "species O": [1.73]}, "height_over_the_clean_face's_outermost_heavy_atom_ang": -0.4, "binding_energy_eV": {"r²SCAN": 104.85, "HSE06": 104.92, "PBEsol": 104.87}, "shifts": [{"from": "the substrate's own line", "eV": {"r²SCAN": 0.6, "HSE06": 0.63, "PBEsol": 0.53}, "initial-state_part_in_r²SCAN_eV": 0.44, "final-state_part_in_r²SCAN_eV": 0.16}], "in_r²SCAN": {"bader_charge_without_and_with_the_hole_e": [0.78, -0.32], "correction_for_the_hole's_images_already_included_eV": 2.29}}, {"line": "Si 2p3/2", "atom": "Si6", "which_is": "surface Si bonded to 3 Si, and to O of the species", "atoms_like_it_with_itself": 1, "bond_lengths_ang": {"Si": [2.33, 2.38, 2.5], "species O": [1.72]}, "height_over_the_clean_face's_outermost_heavy_atom_ang": -0.3, "binding_energy_eV": {"r²SCAN": 105.18, "HSE06": 105.26, "PBEsol": 105.18}, "shifts": [{"from": "the substrate's own line", "eV": {"r²SCAN": 0.93, "HSE06": 0.97, "PBEsol": 0.84}, "initial-state_part_in_r²SCAN_eV": 0.79, "final-state_part_in_r²SCAN_eV": 0.14}], "in_r²SCAN": {"bader_charge_without_and_with_the_hole_e": [0.78, -0.22], "correction_for_the_hole's_images_already_included_eV": 2.29}}, {"line": "Si 2p3/2", "atom": "Si7", "which_is": "surface Si bonded to H and 3 Si", "atoms_like_it_with_itself": 1, "bond_lengths_ang": {"H": [1.49], "Si": [2.33, 2.33, 2.38]}, "height_over_the_clean_face's_outermost_heavy_atom_ang": -0.3, "binding_energy_eV": {"r²SCAN": 104.34, "HSE06": 104.38, "PBEsol": 104.39}, "shifts": [{"from": "the substrate's own line", "eV": {"r²SCAN": 0.09, "HSE06": 0.08, "PBEsol": 0.05}, "initial-state_part_in_r²SCAN_eV": -0.17, "final-state_part_in_r²SCAN_eV": 0.26}], "in_r²SCAN": {"bader_charge_without_and_with_the_hole_e": [0.81, -0.75], "correction_for_the_hole's_images_already_included_eV": 2.31}}, {"line": "Si 2p3/2", "atom": "Si8", "which_is": "surface Si bonded to 3 Si, and to C of the species", "atoms_like_it_with_itself": 1, "bond_lengths_ang": {"Si": [2.29, 2.32, 2.33], "species C": [2.02]}, "height_over_the_clean_face's_outermost_heavy_atom_ang": -0.5, "binding_energy_eV": {"r²SCAN": 104.15, "HSE06": 104.24, "PBEsol": 104.24}, "shifts": [{"from": "the substrate's own line", "eV": {"r²SCAN": -0.09, "HSE06": -0.05, "PBEsol": -0.1}, "initial-state_part_in_r²SCAN_eV": -0.17, "final-state_part_in_r²SCAN_eV": 0.08}], "in_r²SCAN": {"bader_charge_without_and_with_the_hole_e": [0.34, -0.93], "correction_for_the_hole's_images_already_included_eV": 2.31}}], "agreement_of_the_functionals": {"shifts_whose_sign_they_agree_on": 6, "shifts_whose_sign_they_disagree_on": 0, "other_shifts_within_0.1_eV_of_zero_in_one_or_more": 2, "their_mean_span": "0.11 eV, or 6% of the shifts' mean size"}, "clean_face's_top_atoms'_binding_energies_in_r²SCAN_eV": ["Si bonded to 3 Si, 0.0 Å deep: 103.74", "Si bonded to 4 Si, 1.5 Å deep: 104.27", "Si bonded to 3 Si, 0.7 Å deep: 104.46"], "structure": {"about": "In Å, with z along the outward normal. The atoms with lines are numbered, and the rest of the species and the slab's nearest atoms follow.", "cell_ang": [[10.872, 0.0, 0.0], [0.0, 10.872, 0.0], [0.0, 0.0, 23.0]], "atoms": ["O1 0.00 0.00 0.00", "C2 0.84 -1.17 0.01", "F3 2.49 -2.22 1.32", "C4 1.65 -1.17 1.30", "Si5 0.20 0.79 -1.53", "Si6 -0.68 -2.99 -1.41", "Si7 -2.57 -1.54 -1.48", "Si8 1.86 -0.82 -1.69", "O 0.09 -2.36 -0.01", "F 0.89 -1.23 2.39", "F 2.39 -0.05 1.37", "H -2.93 -1.11 -0.10", "Si 0.96 -2.49 -2.98", "Si 3.75 0.20 -2.59", "Si -4.30 -2.55 -2.67", "Si -1.65 0.15 -2.79", "Si 1.15 2.82 -2.44", "Si -1.66 -5.07 -2.39", "Si 2.36 1.54 -4.04", "Si -0.37 -1.12 -4.30", "Si -2.91 -3.88 -4.05"]}, "run_times": ["the ground state of a slab in VASP, in PBEsol and then r²SCAN, with its answer to a field (80 atoms): 531 s on 16 vCPUs (AMD EPYC).", "the ground state of a slab in VASP, in PBEsol and then r²SCAN and then HSE06 (80 atoms): 597 s on 16 vCPUs (AMD EPYC).", "a core hole of a slab in VASP, in PBEsol and then r²SCAN, 8 runs (80 atoms): 188 to 311 s each on 16 vCPUs (AMD EPYC, Intel Xeon).", "a core hole of a slab in VASP, in PBEsol and then r²SCAN and then HSE06, 8 runs (80 atoms): 246 to 478 s each on 16 vCPUs (AMD EPYC, Intel Xeon)."]}